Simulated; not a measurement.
{"material": "Ru(0001) on SiC(10−10) (4H structure)", "family": "metal films on ceramics with which they would react", "design": {"metal": "Ru(0001)", "substrate": "4H-SiC(10-10)"}, "interface": "Ru(0001) on SiC(10−10) (4H structure)", "metal_structure": "hcp", "model": "A clean film on a clean face, at 0 K. It is strained to a common cell with at least six of its atoms to a layer, and never to a smaller one or a multiple of that, even where the two lattices match, so it usually meets the face at many different sites. The work of adhesion is the work to part them, or twice the metal's surface energy if that is less. The contact angle follows from it by the Young–Dupré equation.", "method": "r²SCAN+rVV10 with PAW at 450 eV, in the DFT code. The learned potential PET-MAD searched for the face's reconstruction and the film's placing, and DFT relaxed the lowest that it found, with the ceramic's lower half held and the film's outer layers rigid. There is no dipole correction. Each material's crystal and surface energy, and an insulator's band edges, were calculated once beforehand, and aren't among this design's timed runs.", "check_against_measurements": {"summary": "This method failed its check. On 45 pairs that would react, changes in the work of adhesion were 1.3 J/m² from those of liquid drops, mostly read at second hand, where 0.45 was allowed and predicting none gives 0.94. Under half of the large changes had the right sign. The drops' works were divided by 0.78, for temperature. A real drop lies on the products of its reaction, while this film lies on the unreacted crystal. The angle was not scored, and the height and any barrier are unchecked.", "properties": {}}, "work_of_adhesion_J_per_m2": 3.58, "work_to_part_J_per_m2": 3.58, "work_to_part_before_sides_relax_J_per_m2": 4.64, "work_to_part_by_PET_MAD_J_per_m2": 3.0, "given_back_as_sides_relax_J_per_m2": {"film": 0.32, "ceramic": 0.73}, "contact_angle_degrees": 84, "metal_surface_energy_J_per_m2": 3.24, "ceramic_surface_energy_mean_of_both_faces_J_per_m2": 3.38, "first_layer_above_highest_ceramic_atom_angstrom": 1.72, "first_layer_to_nearest_ceramic_atom": {"Ru–Si": {"least_angstrom": 2.25, "mean_angstrom": 2.71, "film_atoms": 15, "film_atoms_near_the_least": 6, "near_means_within_angstrom": 0.35}, "Ru–C": {"least_angstrom": 2.19, "mean_angstrom": 2.61, "film_atoms": 15, "film_atoms_near_the_least": 8, "near_means_within_angstrom": 0.35}}, "in_the_top_angstrom_of_a_cell_of_the_bare_face": "3 C and 3 Si", "area_angstrom2": 92.9, "film_principal_strains": [0.0403, -0.0544], "angle_as_laid_between_film_shortest_in_plane_bond_and_face_shortest_repeat_degrees": 15.3, "k_mesh": [3, 3, 1], "electron_barrier_with_HSE06_edges_eV": 1.71, "ceramic_HSE06_gap_on_its_mesh_eV": 3.14, "barrier_range_over_the_middle_atoms_eV": 0.81, "barrier_definition": "The bulk's HSE06 conduction edge, lined up on the electrostatic potential at the slab's middle atoms, less the slab's r²SCAN+rVV10 Fermi level. The range is the span of those atoms' line-ups. That span is between single sites of a thin, relaxed slab, and isn't the mean's error. In 173 test designs the innermost atoms alone moved the mean by at most about 0.25 eV.", "bulk_HSE06_and_r2SCAN_edges_seconds_on_16_CPUs": 20, "crystals": ["SiC is indexed in P63mc, with a = 3.075 Å, c = 10.067 Å, as DFT relaxed it. It started from the Materials Project's entry mp-11714, which PET-MAD relaxed first."], "structure_relaxed_by_PET_MAD": {"cell_angstrom": [[9.224, 0.0, 0.0], [0.0, 10.067, 0.0], [0.0, 0.0, 28.735]], "elements": ["Si", "Si", "Si", "C", "C", "C", "Si", "Si", "Si", "Si", "Si", "Si", "C", "C", "C", "C", "C", "C", "Si", "Si", "Si", "C", "C", "C", "Si", "Si", "Si", "C", "C", "C", "Si", "Si", "Si", "Si", "Si", "Si", "C", "C", "C", "C", "C", "C", "Si", "Si", "Si", "C", "C", "C", "Si", "Si", "Si", "C", "C", "C", "Si", "Si", "Si", "Si", "Si", "Si", "C", "C", "C", "C", "C", "C", "Si", "Si", "Si", "C", "C", "C", "Si", "Si", "Si", "C", "C", "C", "Si", "Si", "Si", "Si", "Si", "Si", "C", "C", "C", "C", "C", "C", "Si", "Si", "Si", "C", "C", "C", "Ru", "Ru", "Ru", "Ru", "Ru", "Ru", "Ru", "Ru", "Ru", "Ru", "Ru", "Ru", "Ru", "Ru", "Ru", "Ru", "Ru", "Ru", "Ru", "Ru", "Ru", "Ru", "Ru", "Ru", "Ru", "Ru", "Ru", "Ru", "Ru", "Ru", "Ru", "Ru", "Ru", "Ru", "Ru", "Ru", "Ru", "Ru", "Ru", "Ru", "Ru", "Ru", "Ru", "Ru", "Ru", "Ru", "Ru", "Ru", "Ru", "Ru", "Ru", "Ru", "Ru", "Ru", "Ru", "Ru", "Ru", "Ru", "Ru", "Ru"], "positions_angstrom": [[1.537, 7.661, 5.551], [4.612, 7.661, 5.551], [7.687, 7.661, 5.551], [1.537, 9.376, 5.5], [4.612, 9.376, 5.5], [7.687, 9.376, 5.5], [9.224, 0.084, 6.136], [3.075, 0.084, 6.136], [6.149, 0.084, 6.136], [0.0, 4.964, 6.415], [3.075, 4.964, 6.415], [6.15, 4.964, 6.415], [0.0, 1.916, 6.32], [3.075, 1.916, 6.32], [6.15, 1.916, 6.32], [0.0, 6.797, 6.117], [3.075, 6.797, 6.117], [6.15, 6.797, 6.117], [1.538, 2.467, 7.105], [4.612, 2.467, 7.105], [7.687, 2.467, 7.105], [1.538, 4.372, 7.177], [4.612, 4.372, 7.177], [7.687, 4.372, 7.177], [0.0, 7.592, 8.034], [3.075, 7.592, 8.034], [6.149, 7.592, 8.034], [0.0, 9.459, 8.021], [3.075, 9.459, 8.021], [6.149, 9.459, 8.021], [1.537, 0.012, 8.9], [4.612, 0.012, 8.9], [7.687, 0.012, 8.9], [1.537, 5.043, 8.969], [4.612, 5.043, 8.969], [7.687, 5.043, 8.969], [1.537, 1.894, 8.959], [4.612, 1.894, 8.959], [7.687, 1.894, 8.959], [1.537, 6.922, 8.884], [4.612, 6.922, 8.884], [7.687, 6.922, 8.884], [0.0, 2.517, 9.816], [3.075, 2.517, 9.816], [6.149, 2.517, 9.816], [0.0, 4.41, 9.816], [3.075, 4.41, 9.816], [6.149, 4.41, 9.816], [1.531, 7.57, 10.738], [4.602, 7.572, 10.735], [7.682, 7.573, 10.732], [1.53, 9.448, 10.718], [4.607, 9.45, 10.711], [7.685, 9.451, 10.716], [9.217, -0.012, 11.622], [3.071, -0.012, 11.61], [6.146, -0.004, 11.61], [0.008, 5.055, 11.603], [3.078, 5.054, 11.612], [6.15, 5.065, 11.597], [0.013, 1.884, 11.58], [3.072, 1.887, 11.572], [6.158, 1.891, 11.558], [-0.007, 6.935, 11.635], [3.062, 6.932, 11.642], [6.142, 6.94, 11.617], [1.545, 2.52, 12.424], [4.62, 2.536, 12.378], [7.694, 2.529, 12.396], [1.543, 4.41, 12.48], [4.625, 4.433, 12.478], [7.691, 4.424, 12.446], [3.047, 7.54, 13.512], [6.13, 7.563, 13.47], [-0.03, 7.54, 13.505], [3.062, 9.414, 13.414], [6.136, 9.434, 13.406], [9.203, 9.419, 13.451], [1.534, 10.002, 14.312], [4.605, 10.026, 14.335], [7.647, 10.045, 14.37], [1.542, 5.062, 14.273], [4.636, 5.102, 14.283], [7.687, 5.118, 14.208], [1.547, 1.824, 14.186], [4.632, 1.841, 14.077], [7.694, 1.849, 14.115], [1.493, 6.904, 14.391], [4.604, 6.966, 14.363], [7.643, 6.947, 14.355], [9.216, 2.52, 14.924], [3.136, 2.465, 14.9], [6.151, 2.498, 14.889], [9.222, 4.349, 15.018], [3.102, 4.37, 15.087], [6.206, 4.374, 15.062], [2.94, 5.765, 16.84], [4.751, 7.761, 16.472], [4.225, 10.609, 16.77], [3.538, 13.316, 17.006], [7.292, 7.247, 16.594], [6.639, 9.9, 16.757], [6.019, 12.59, 17.148], [5.411, 5.181, 16.941], [9.794, 6.655, 16.732], [9.109, 9.267, 16.796], [8.414, 11.846, 16.982], [7.794, 4.434, 16.715], [11.566, 8.6, 16.77], [10.922, 11.215, 16.452], [10.244, 13.975, 16.932], [3.933, 4.781, 19.011], [5.798, 6.799, 18.859], [5.152, 9.392, 18.916], [4.507, 12.037, 19.04], [8.237, 6.076, 18.823], [7.616, 8.724, 18.86], [6.998, 11.318, 19.048], [6.405, 14.199, 19.036], [10.688, 5.431, 18.932], [10.098, 8.073, 18.879], [9.512, 10.737, 18.94], [8.826, 13.446, 18.964], [3.345, 7.41, 18.886], [2.708, 10.11, 18.815], [11.29, 12.746, 18.984], [2.918, 5.862, 21.107], [4.763, 7.875, 21.107], [4.148, 10.56, 21.107], [3.533, 13.244, 21.107], [7.222, 7.204, 21.107], [6.607, 9.888, 21.107], [5.992, 12.573, 21.107], [5.378, 5.191, 21.107], [9.682, 6.533, 21.107], [9.067, 9.217, 21.107], [8.452, 11.902, 21.107], [7.837, 4.52, 21.107], [11.527, 8.546, 21.107], [10.912, 11.231, 21.107], [10.297, 13.915, 21.107], [3.943, 4.743, 23.235], [5.788, 6.757, 23.235], [5.173, 9.441, 23.235], [4.558, 12.126, 23.235], [8.247, 6.086, 23.235], [7.632, 8.77, 23.235], [7.017, 11.454, 23.235], [6.402, 14.139, 23.235], [10.707, 5.414, 23.235], [10.092, 8.099, 23.235], [9.477, 10.783, 23.235], [8.862, 13.468, 23.235], [3.328, 7.428, 23.235], [2.713, 10.112, 23.235], [11.322, 12.797, 23.235]]}, "structure_relaxed_by_DFT": {"cell_angstrom": [[9.224, 0.0, 0.0], [0.0, 10.067, 0.0], [0.0, 0.0, 28.735]], "elements": ["Si", "Si", "Si", "C", "C", "C", "Si", "Si", "Si", "Si", "Si", "Si", "C", "C", "C", "C", "C", "C", "Si", "Si", "Si", "C", "C", "C", "Si", "Si", "Si", "C", "C", "C", "Si", "Si", "Si", "Si", "Si", "Si", "C", "C", "C", "C", "C", "C", "Si", "Si", "Si", "C", "C", "C", "Si", "Si", "Si", "C", "C", "C", "Si", "Si", "Si", "Si", "Si", "Si", "C", "C", "C", "C", "C", "C", "Si", "Si", "Si", "C", "C", "C", "Si", "Si", "Si", "C", "C", "C", "Si", "Si", "Si", "Si", "Si", "Si", "C", "C", "C", "C", "C", "C", "Si", "Si", "Si", "C", "C", "C", "Ru", "Ru", "Ru", "Ru", "Ru", "Ru", "Ru", "Ru", "Ru", "Ru", "Ru", "Ru", "Ru", "Ru", "Ru", "Ru", "Ru", "Ru", "Ru", "Ru", "Ru", "Ru", "Ru", "Ru", "Ru", "Ru", "Ru", "Ru", "Ru", "Ru", "Ru", "Ru", "Ru", "Ru", "Ru", "Ru", "Ru", "Ru", "Ru", "Ru", "Ru", "Ru", "Ru", "Ru", "Ru", "Ru", "Ru", "Ru", "Ru", "Ru", "Ru", "Ru", "Ru", "Ru", "Ru", "Ru", "Ru", "Ru", "Ru", "Ru"], "positions_angstrom": [[1.537, 7.661, 5.551], [4.612, 7.661, 5.551], [7.687, 7.661, 5.551], [1.537, 9.376, 5.5], [4.612, 9.376, 5.5], [7.687, 9.376, 5.5], [9.224, 0.084, 6.136], [3.075, 0.084, 6.136], [6.149, 0.084, 6.136], [0.0, 4.964, 6.415], [3.075, 4.964, 6.415], [6.15, 4.964, 6.415], [0.0, 1.916, 6.32], [3.075, 1.916, 6.32], [6.15, 1.916, 6.32], [0.0, 6.797, 6.117], [3.075, 6.797, 6.117], [6.15, 6.797, 6.117], [1.538, 2.467, 7.105], [4.612, 2.467, 7.105], [7.687, 2.467, 7.105], [1.538, 4.372, 7.177], [4.612, 4.372, 7.177], [7.687, 4.372, 7.177], [0.0, 7.592, 8.034], [3.075, 7.592, 8.034], [6.149, 7.592, 8.034], [0.0, 9.459, 8.021], [3.075, 9.459, 8.021], [6.149, 9.459, 8.021], [1.537, 0.012, 8.9], [4.612, 0.012, 8.9], [7.687, 0.012, 8.9], [1.537, 5.043, 8.969], [4.612, 5.043, 8.969], [7.687, 5.043, 8.969], [1.537, 1.894, 8.959], [4.612, 1.894, 8.959], [7.687, 1.894, 8.959], [1.537, 6.922, 8.884], [4.612, 6.922, 8.884], [7.687, 6.922, 8.884], [0.0, 2.517, 9.816], [3.075, 2.517, 9.816], [6.149, 2.517, 9.816], [0.0, 4.41, 9.816], [3.075, 4.41, 9.816], [6.149, 4.41, 9.816], [1.536, 7.568, 10.733], [4.61, 7.57, 10.727], [7.688, 7.57, 10.728], [1.535, 9.446, 10.719], [4.613, 9.448, 10.709], [7.693, 9.448, 10.716], [9.225, -0.012, 11.626], [3.076, -0.011, 11.608], [6.152, -0.008, 11.607], [0.014, 5.053, 11.599], [3.084, 5.057, 11.603], [6.155, 5.063, 11.589], [0.016, 1.881, 11.583], [3.075, 1.883, 11.562], [6.17, 1.885, 11.561], [-0.001, 6.93, 11.629], [3.07, 6.93, 11.625], [6.149, 6.936, 11.61], [1.555, 2.519, 12.411], [4.623, 2.536, 12.355], [7.705, 2.526, 12.401], [1.551, 4.408, 12.472], [4.63, 4.428, 12.46], [7.696, 4.412, 12.443], [3.07, 7.55, 13.488], [6.138, 7.56, 13.462], [-0.02, 7.543, 13.495], [3.077, 9.42, 13.403], [6.143, 9.431, 13.397], [9.214, 9.417, 13.452], [1.552, 9.983, 14.337], [4.614, 10.034, 14.33], [7.653, 10.03, 14.36], [1.558, 5.071, 14.268], [4.639, 5.093, 14.263], [7.687, 5.106, 14.2], [1.565, 1.805, 14.166], [4.632, 1.841, 14.036], [7.707, 1.836, 14.144], [1.524, 6.916, 14.356], [4.612, 6.95, 14.342], [7.652, 6.931, 14.338], [9.261, 2.545, 14.89], [3.141, 2.442, 14.886], [6.136, 2.503, 14.835], [9.232, 4.362, 14.995], [3.111, 4.359, 15.057], [6.202, 4.358, 15.049], [2.877, 5.759, 16.826], [4.687, 7.762, 16.507], [4.124, 10.55, 16.751], [3.462, 13.324, 16.974], [7.238, 7.242, 16.598], [6.539, 9.867, 16.723], [5.914, 12.588, 17.073], [5.343, 5.199, 16.896], [9.676, 6.581, 16.763], [8.998, 9.255, 16.747], [8.287, 11.792, 16.847], [7.768, 4.497, 16.718], [11.451, 8.568, 16.665], [10.835, 11.236, 16.589], [10.189, 13.958, 16.91], [3.86, 4.762, 18.969], [5.721, 6.785, 18.83], [5.071, 9.373, 18.881], [4.442, 12.03, 18.978], [8.159, 6.054, 18.814], [7.551, 8.726, 18.83], [6.925, 11.351, 18.976], [6.327, 14.179, 18.973], [10.621, 5.409, 18.897], [10.025, 8.061, 18.82], [9.414, 10.731, 18.841], [8.751, 13.408, 18.887], [3.258, 7.419, 18.848], [2.622, 10.057, 18.789], [11.218, 12.728, 18.947], [2.842, 5.852, 21.021], [4.687, 7.865, 21.021], [4.072, 10.55, 21.021], [3.457, 13.234, 21.021], [7.147, 7.194, 21.021], [6.532, 9.878, 21.021], [5.917, 12.563, 21.021], [5.302, 5.181, 21.021], [9.606, 6.523, 21.021], [8.991, 9.207, 21.021], [8.376, 11.892, 21.021], [7.762, 4.51, 21.021], [11.451, 8.536, 21.021], [10.836, 11.221, 21.021], [10.221, 13.905, 21.021], [3.867, 4.733, 23.149], [5.712, 6.747, 23.149], [5.097, 9.431, 23.149], [4.482, 12.116, 23.149], [8.172, 6.076, 23.149], [7.556, 8.76, 23.149], [6.942, 11.444, 23.149], [6.327, 14.129, 23.149], [10.631, 5.404, 23.149], [10.016, 8.089, 23.149], [9.401, 10.773, 23.149], [8.786, 13.458, 23.149], [3.252, 7.418, 23.149], [2.637, 10.102, 23.149], [11.246, 12.787, 23.149]]}, "notes_on_the_results": {"warnings": ["By PET-MAD's energies of known phases, these two would react, by 0.24 eV an atom. This is their contact before any new phase has grown."]}, "run_times": ["search of a film's placings with PET-MAD (156 atoms): 164 s on 16 vCPUs (AMD EPYC).", "r²SCAN+rVV10 relaxation of a slab, 5 runs (60 to 156 atoms): 35 to 799 s each on 16 vCPUs (AMD EPYC, Intel Xeon).", "r²SCAN+rVV10 levels of a slab (156 atoms): 167 s on 16 vCPUs (Intel Xeon)."]}